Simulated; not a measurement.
{"formula": "MoNiIr", "space_group": "P2_1/m", "property": "relaxed structure and formation energy", "method": {"name": "r²SCAN", "program": "dft", "known_error": "On alloys and other crystals with few anions or none in our tests, it missed measured formation enthalpies by 0.05 eV per atom and volumes by 1.5% on average. Its competing phases and elements may have used any of our builds. Put on one zero, their energies agreed within 0.13 meV per atom in nine of ten, but about one magnetic run in fifty ended in another state."}, "notes": ["A learned potential took the relaxation's first steps, and DFT finished it. No distortion of lower symmetry was looked for, except any that an order of spins or orbitals brings, so the crystal may be unstable against one.", "The values with spin–orbit coupling rest on a further run, with no atom moved. All the others leave it out.", "The hull is built from a list of measured and predicted phases of these elements, in the same method. Most of those were relaxed by a learned potential and then loosely by DFT, which in a few left the potential's cell as it was.", "In our tests the cohesive energies of 22 transition metals missed by 0.4 eV per atom on average, and a compound carries its elements' errors in proportion.", "The states at the Fermi level are averaged over about 0.1 eV.", "The formation energy is relative to bcc Mo, ferromagnetic fcc Ni and fcc Ir.", "Our list of phases has no other structure of this formula, so none was compared."], "values": {"formation_energy_eV_per_atom": -0.213, "energy_above_hull_meV_per_atom": 17, "cohesive_energy_eV_per_atom": 6.02, "band_gap_eV": 0.0, "states_at_fermi_level_per_eV_per_atom": 0.74, "unenhanced_sommerfeld_coefficient_mJ_per_K2_per_mol_of_atoms": 1.76, "density_g_per_cm3": 14.34, "volume_Å3_per_atom": 13.39, "magnetic_order": "none", "formation_energy_with_spin_orbit_eV_per_atom": -0.216, "band_gap_with_spin_orbit_eV": 0.0, "states_at_fermi_level_with_spin_orbit_per_eV_per_atom": 0.71, "dimensions_of_bonding": 3, "is_polar": false, "nearest_neighbours_Å": {"Ni–Ni": 2.58, "Mo–Ir": 2.59}, "neighbours": {"Mo": "5 Ir at 2.59 to 2.78 Å, 5 Ni (1 at 2.61, 3 at 2.65 and 1 at 2.77 Å) and 2 Mo at 2.75 Å [anticuboctahedron]", "Ni": "2 Ni at 2.58 Å, 5 Ir (1 at 2.60, 2 at 2.65 and 2 at 2.72 Å) and 5 Mo (1 at 2.61, 3 at 2.65 and 1 at 2.77 Å) [anticuboctahedron]", "Ir": "5 Mo at 2.59 to 2.78 Å, 5 Ni (1 at 2.60, 2 at 2.65 and 2 at 2.72 Å) and 2 Ir at 2.68 Å [anticuboctahedron]"}, "lowest_mixture_of_other_formulas": [{"formula": "MoNi2Ir", "space_group": "Pnma", "share_of_atoms": 0.667, "formation_energy_eV_per_atom": -0.175, "structure_is_from": "Alexandria"}, {"formula": "MoIr", "space_group": "Pmma", "share_of_atoms": 0.333, "formation_energy_eV_per_atom": -0.34, "structure_is_from": "the Materials Project"}], "energy_above_that_mixture_meV_per_atom": 17}, "structure": {"cell": {"a": 4.612, "b": 4.313, "c": 4.645, "beta": 119.61}, "sites": [["Mo", "2e", 0.1834, 0.25, 0.1845], ["Ni", "2e", 0.8444, 0.25, 0.4976], ["Ir", "2e", 0.4916, 0.25, 0.8246]], "relaxed_in": "r²SCAN", "before_relaxation": {"source": "a calculated one from the Alexandria database", "space_group": "P2_1/m", "cell": {"a": 4.656, "b": 4.352, "c": 4.684, "beta": 119.67}, "sites": [["Mo", "2e", 0.1837, 0.25, 0.1847], ["Ni", "2e", 0.8443, 0.25, 0.4987], ["Ir", "2e", 0.4939, 0.25, 0.8256]]}}, "notes_on_the_results": {"notes": ["No lower state came from starting with parallel or opposed spins."]}, "run_times": {"relaxation_and_ground_state": ["The learned potential PET-OMat, first guess at the structure, which DFT may not use (6 atoms): 13 s on 4 vCPUs (AMD EPYC).", "r²SCAN single point, 9 runs (6 atoms): from 10 s (384 k-points, light settings) to 28 s (384 k-points, spin-polarised, light settings) on 4 vCPUs (AMD EPYC), summing to 2.6 min.", "r²SCAN single point, 4 runs (12 atoms, spin-polarised, light settings): from 12 s (192 k-points) to 15 s (224 k-points) on 16 vCPUs (AMD EPYC), summing to 53 s.", "r²SCAN relaxation (6 atoms, 490 k-points, 6 steps): 13 s on 16 vCPUs (AMD EPYC).", "r²SCAN single point with band energies (6 atoms, 630 k-points, bands at 710 k-points): 12 s on 16 vCPUs (AMD EPYC).", "r²SCAN single point with density of states (6 atoms, 264 k-points, 2,112-point k-mesh for the density of states): 10 s on 16 vCPUs (AMD EPYC).", "r²SCAN+SOC single point with density of states (6 atoms, 264 k-points, 2,112-point k-mesh for the density of states): 19 s on 16 vCPUs (AMD EPYC).", "Together these used 40 vCPU-minutes."]}}